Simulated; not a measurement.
{"formula": "Bi3In5S12", "space_group": "C2/m", "property": "point defect", "of": {"defect": "S on In's site", "site": ["In", "2a", 0, 0, 0]}, "method": {"name": "r²SCAN supercell at one k-point, searched from several starting structures in PBEsol, corrected for its size, and set against HSE06's band edges", "program": "VASP 6.6.1, with our DFT code for the band edges and the permittivity, and pydefect 0.10.1 for the correction"}, "notes": ["The remaining notes are on the crystal's structure and ground state.", "With spin–orbit coupling a gap in r²SCAN is usually too narrow, so it needn't be nearer the real one than the gap without."], "caution": "Some of these results are doubtful; see the notes after them.", "structure": {"cell": {"a": 33.423, "b": 3.892, "c": 14.464, "beta": 90.36}, "sites": [["Bi", "4i", 0.1344, 0, 0.4855], ["Bi", "4i", 0.3228, 0, 0.7699], ["Bi", "4i", 0.447, 0, 0.2902], ["In", "2a", 0, 0, 0], ["In", "2c", 0, 0, 0.5], ["In", "4i", 0.0698, 0, 0.22], ["In", "4i", 0.2179, 0, 0.9161], ["In", "4i", 0.3264, 0, 0.2799], ["In", "4i", 0.4022, 0, 0.0059], ["S", "4i", 0.0057, 0, 0.3187], ["S", "4i", 0.0621, 0, 0.9013], ["S", "4i", 0.1144, 0, 0.6816], ["S", "4i", 0.1251, 0, 0.1028], ["S", "4i", 0.193, 0, 0.3482], ["S", "4i", 0.2217, 0, 0.7372], ["S", "4i", 0.2277, 0, 0.0902], ["S", "4i", 0.3185, 0, 0.4591], ["S", "4i", 0.3376, 0, 0.1016], ["S", "4i", 0.397, 0, 0.6897], ["S", "4i", 0.4472, 0, 0.4729], ["S", "4i", 0.4661, 0, 0.8947]], "relaxed_in": "r²SCAN", "starting_structure": "a calculated one from the Materials Project"}, "values": {"host_band_gap_eV": 2.09, "stable_charges": [1, 0, -1], "transition_levels": [{"charges": "+1/0", "above_valence_band_eV": 0.75, "below_conduction_band_eV": 1.34}, {"charges": "0/-1", "above_valence_band_eV": 0.78, "below_conduction_band_eV": 1.31}], "formation_energy_with_fermi_level_at_valence_band_top_eV": {"+1": 0.77, "0": 1.52, "-1": 2.3}, "formation_energy_with_fermi_level_in_mid_gap_eV": 1.25, "growth_for_these_energies": {"favours_the_defect": "most", "chemical_potentials_from_elements_at_0_K_eV": {"S": 0.0, "In": -1.92}, "in_equilibrium_with": ["the phases into which the crystal would decompose, in its place", "elemental S", "solid In₂S₃ from the Materials Project"]}, "opposite_growth": {"chemical_potentials_from_elements_at_0_K_eV": {"S": -0.73, "In": -0.82}, "in_equilibrium_with": ["the phases into which the crystal would decompose, in its place", "elemental Bi", "solid In₂S₃ from the Materials Project", "solid BiInS₃ (structure by analogy)"], "adds_to_formation_energy_eV": 1.83}, "unpaired_electrons": {"+1": 0, "0": 1, "-1": 0}, "capture_of_a_carrier": {"charge_before": 0, "captures": "electron", "zero_phonon_line_eV": 1.31, "relaxation_energy_eV": 0.29, "mean_phonon_energy_meV": 28, "huang_rhys_factor": 10.5, "classical_barrier_to_nonradiative_capture_eV": 0.88, "emission_peak_if_radiative_eV": 1.02, "emission_width_at_300_K_eV": 0.3}}, "ground_state": {"method": "r²SCAN", "program": "our DFT code", "energy_above_hull_meV_per_atom": 10, "magnetic_order": "none"}, "notes_on_the_results": {"notes": ["Charges from +3 to −1 were calculated, in a supercell of 120 atoms whose images lie 11.7 Å apart. There, at one mean-value k-point, away from Γ, VASP relaxed 20 defect structures with PBEsol, and then, with r²SCAN, the best at each charge that the defect held. A relaxation stops, often at its first step in the second functional, once it is predicted to gain under 4 meV more in the first or 8 meV in the second, and that gain is counted. One that runs out of steps may have up to 50 meV left. The size correction (after Kumagai and Oba) uses a static permittivity of 28 to 62 by axis. Of three sites it is on the one that is lowest at a charge of +3, by 0.24 and 0.49 eV in PBEsol. Its other charges were started only there, and on another site its levels may differ. Of the six sites that In has, only three were calculated.", "Aligned by the mean electrostatic potential, HSE06's valence-band top lies 0.33 eV below r²SCAN's, and its conduction-band bottom 0.12 eV above r²SCAN's, whose gap is 1.64 eV with the supercell's settings. These values leave out spin–orbit coupling, which narrows the ground state's gap by 0.12 eV. Unless it is said below, a deep level stays put while those edges move, so its depth changes by that edge's shift.", "At a charge of +1, it has 3 S at 2.10 to 2.12 Å, where In had 6 S at 2.53 to 2.71 Å (of which 3 S are now 3.06 to 3.20 Å away), and lies 0.6 Å off the site. At a charge of 0, with one unpaired electron and 39% of the atoms' spin on one S, it has 2 S at 2.05 Å, where In had 6 S at 2.53 to 2.71 Å (of which 4 S are now 2.97 to 3.20 Å away), and lies 0.6 Å off the site. At a charge of −1, it has 2 S at 2.08 Å, where In had 6 S at 2.53 to 2.71 Å (of which 4 S are now 3.07 to 3.14 Å away), and lies 0.6 Å off the site.", "These energies put the crystal 10 meV per atom above its competing phases of other formulas, which is within the functional's error, so it is taken as level with them, which narrows the chemical potentials' range or fixes them.", "At a charge of 0 the defect can capture an electron from the conduction-band bottom, which frees 1.31 eV. The atoms then move, by 2.9 amu^½ Å in mass-weighted distance, and give 0.29 eV to phonons, so the emission peaks at 1.02 eV. Of that relaxation, 0.11 eV is the correction for the cell's size, mostly for the ions' polarisation beyond it. The motion and its forces are only those within the cell. By the forces that set off that motion, the phonons' mean energy is 28 meV, and so the Huang–Rhys factor is 11. That makes the band 0.21 eV wide at half its height in the cold, and 0.30 eV at 300 K. The two states' parabolas cross 0.88 eV up, which is the classical barrier to capture without light. Any error in HSE06's gap passes into these energies. Stiff modes rule the phonons' mean energy, so the Huang–Rhys factor is a lower bound. In our tests in GaN, this method's emission peaks were 0.15 to 0.9 eV too low.", "The charge 0 is stable by only 0.01 eV, which is within this method's error, so it may not be stable at all. Only the nearest neighbours are listed, so longer bonds may be left out.", "The remaining notes are on the crystal's structure and ground state.", "The ground state's band edges weren't searched for again with spin–orbit coupling, so its gap with that may be too wide.", "Spin–orbit coupling narrows the gap in r²SCAN little, if at all. In our tests on such compounds of Pb, Bi or Po, that gap was typically 20 to 30% narrower than HSE06's, which may itself be too wide."], "on_the_method": {"known_error": "This sort of defect wasn't checked systematically, but donors' levels deeper than 0.1 eV were 0.4 eV from measured ones on average, and anion vacancies' 0.6 eV; formation energies were 0.5 eV off for Schottky and Frenkel pairs, nearly all in halides, and a like calculation of neutral oxygen vacancies was 0.8 eV off."}}, "run_times": {"this_property": ["Our DFT code, r²SCAN single point (40 atoms, 20 k-points): 7 s on 16 vCPUs (AMD EPYC).", "Our DFT code, HSE06 single point with band energies (40 atoms, 10 k-points, bands at 4 k-points): 4.7 min on 32 vCPUs (AMD EPYC).", "Our DFT code, r²SCAN single point with band energies (40 atoms, 40 k-points, bands at 4 k-points): 12 s on 16 vCPUs (AMD EPYC).", "Our DFT code, r²SCAN DFPT Γ-point phonons, permittivity and Born charges with their ground state (40 atoms, 40 k-points, further k-points of its own for the field's response): 10 min on 16 vCPUs (AMD EPYC).", "Our DFT code, r²SCAN DFPT Γ-point phonons with their ground state (40 atoms, 96 k-points): 39 min on 16 vCPUs (AMD EPYC).", "pydefect, finite-size charge corrections, 29 runs: 2 to 6 s each on 4 vCPUs, summing to 85 s.", "Its runs, timed or not, include those on the perfect crystal, and any on an element, but not those behind its hull of competing phases."]}}